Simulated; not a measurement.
{"formula": "Ti4Co2In5", "space_group": "P2/m", "property": "orbital make-up of the electronic states", "method": {"name": "r²SCAN, with Löwdin's projections of the states", "program": "our DFT code", "known_error": "In our tests on 61 crystals, our DFT code and VASP agreed within 0.05 eV on a centre and 1 point on a share nine times in ten, but another choice of orbitals often changes a share by 10 to 60% of itself, and typically moves a centre by 0.1 eV, or by 0.3 for an early metal's d and 0.7 for a metal's p."}, "notes": ["Our DFT code projects the states on free atoms' orbitals, made orthogonal by Löwdin's method, and our own script averages over energy, so counts and shares are approximate.", "A shell's centre is the mean energy of the middle 80% of its filled states, over all its element's atoms, and its marks are the means around their 10% and 90% points. Its count includes its share of the bonds, so a formally empty shell has one too.", "Energies are from the Fermi level, and states are counted down to −12 eV, or −17 for Ti 3d, In 5s and In 5p. A shell may have gaps between its marks, so its centre is a mean and needn't be a level. Weight in a distant band can pull a mark far out, and the centre too.", "Densities of states are of both spins, and are converged to about 5%, except beside narrow peaks and in dips. Those at the Fermi level are averaged over about 0.1 eV, so beside a steep edge they take in its tail.", "The rest of the states lies in shells that aren't named, such as most elements' outer s, or in no orbital, as between the atoms. Most metals' empty p shells aren't projected on, so their neighbours' counts and shares take in part of that weight.", "These states are calculated without spin–orbit coupling, which would split In 5p.", "The remaining notes are on the crystal's structure and ground state.", "r²SCAN puts the magnetic metals Cr, Fe and Co too low in energy beside many of their compounds, so one that has been made can seem unstable, most of all where that element is among its competing phases.", "r²SCAN can give a metal moments that are too large, or that the real one lacks, and can choose the wrong order."], "values": {"filled_shells": {"Ti 3d": {"electrons_per_atom": 2.9, "centre_eV": -1.85, "lower_mark_eV": -4.2, "upper_mark_eV": -0.4}, "Co 3d": {"electrons_per_atom": 7.8, "centre_eV": -2.4, "lower_mark_eV": -3.6, "upper_mark_eV": -1.1}, "In 5s": {"electrons_per_atom": 1.1, "centre_eV": -6.08, "lower_mark_eV": -9.0, "upper_mark_eV": -2.3}, "In 5p": {"electrons_per_atom": 2.3, "centre_eV": -3.25, "lower_mark_eV": -7.4, "upper_mark_eV": -0.7}}, "states_at_the_fermi_level_per_eV_per_atom": 0.4, "mean_states_per_eV_per_atom_in_ranges_from_the_fermi_level": {"−1.5 to 0 eV": 0.69, "−0.3 to 0 eV": 0.47, "0 to 0.3 eV": 0.48, "0 to 1.5 eV": 0.99}, "shares_at_the_fermi_level_percent": {"Ti 3d": 62, "In 5p": 17, "Co 3d": 14, "In 5s": 2, "the rest": 5}, "states_at_the_fermi_level_per_eV_per_atom_of_its_element": {"Ti 3d": 0.67, "Co 3d": 0.3, "In 5s": 0.019, "In 5p": 0.15}}, "structure": {"cell": {"a": 7.306, "b": 3.067, "c": 8.845, "beta": 95.15}, "sites": [["Ti", "2m", 0.3092, 0, 0.1609], ["Ti", "2m", 0.3074, 0, 0.563], ["Co", "2n", 0.4214, 0.5, 0.3671], ["In", "1b", 0, 0.5, 0], ["In", "2n", 0.038, 0.5, 0.3369], ["In", "2n", 0.3505, 0.5, 0.8608]], "relaxed_in": "r²SCAN", "starting_structure": "a calculated one, made by putting other elements into a structure from the Materials Project or the Crystallography Open Database and relaxing it with the learned potential PET-OMat"}, "ground_state": {"method": "r²SCAN", "program": "our DFT code", "energy_above_hull_meV_per_atom": 15, "magnetic_order": "antiferromagnetic"}, "notes_on_the_results": {"notes": ["Within 1.5 eV of the Fermi level the density of states, per eV and atom and averaged over about 0.1 eV, is highest (1.74) at +1.25 eV. Within 1.5 eV of the Fermi level it is lowest (0.40) at the Fermi level."]}, "run_times": {"this_property": ["Our DFT code, r²SCAN single point with density of states (11 atoms, 240 k-points, 1,512-point k-mesh for the density of states, spin-polarised): 3.9 min on 16 vCPUs (AMD EPYC)."]}}